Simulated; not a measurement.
{"formula": "Zr2Pd4Al3", "space_group": "C2/m", "property": "Bader charges", "method": {"name": "r²SCAN, with Bader's analysis of the density", "program": "our DFT code", "known_error": "In our tests on over 100 crystals, our DFT code's and VASP's mean charges of an element differed by 0.01 e in the median, and by about 0.3 e at most, in perchlorates, where our DFT code's match a calculation with all the electrons."}, "notes": ["Sites are numbered by element in the order of the structure's list, and are given only where an element's atoms differ by 0.05 e or more.", "A Bader charge is not an oxidation state: in a salt it's usually smaller, and in an alloy it also counts how the atoms share the space.", "Our own script averages the atoms' charges, and gives any maximum of the density on a bond between two like atoms of a non-metal or metalloid to those atoms.", "Electrons between the atoms, as in an electride, count as an atom's unless the density has a maximum there."], "structure": {"cell": {"a": 7.946, "b": 4.585, "c": 8.392, "beta": 99.14}, "sites": [["Zr", "4i", 0.3719, 0, 0.2317], ["Pd", "4i", 0.0508, 0, 0.3419], ["Pd", "4i", 0.3027, 0, 0.9062], ["Al", "2a", 0, 0, 0], ["Al", "4i", 0.2706, 0, 0.592]], "relaxed_in": "r²SCAN", "starting_structure": "a calculated one from the Alexandria database"}, "values": {"mean_charges_e": {"Zr": 1.65, "Pd": -1.71, "Al": 1.18}, "charges_of_unlike_sites_e": {"Pd1": -1.94, "Pd2": -1.48, "Al1": 1.29, "Al2": 1.12}, "mean_basin_volumes_Å3": {"Zr": 13.8, "Pd": 22.9, "Al": 10.5}}, "ground_state": {"method": "r²SCAN", "program": "our DFT code", "energy_above_hull_meV_per_atom": 97, "magnetic_order": "none"}, "run_times": {"this_property": ["Our DFT code, r²SCAN single point with Bader charges (9 atoms, 605 k-points): 9 s on 16 vCPUs (Intel Xeon)."]}}